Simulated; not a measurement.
{"formula": "La3MgAlSe7", "space_group": "P6_3", "property": "electronic permittivity and Born charges", "method": {"name": "HSE06 perturbation theory, with the ions held, on the structure from r²SCAN+rVV10", "program": "dft", "known_error": "In our tests of HSE06 on 19 crystals without moments, the electronic permittivity was typically 2% from the measured one, and at worst 35% too low."}, "notes": ["The indices and the reflectance, at normal incidence, hold well below the gap and above the vibrations, and the polarisability is by Clausius and Mossotti's relation. A single permittivity is a mean over directions, and the single index and the reflectance follow from the mean electronic permittivity. The principal indices are listed lowest first, and the birefringence is their spread.", "Tensors have x along a and y in the plane of a and b, and a Born tensor is that of the atom at its site's listed position, with a row for each direction of the field. An element's sites are numbered in the structure's order.", "The structure's stability wasn't tested in HSE06.", "The remaining notes are on the crystal's structure and ground state.", "The gap in r²SCAN+rVV10 is typically 20 to 30% too narrow, by our tests."], "values": {"electronic_permittivity": 6.8, "refractive_index": 2.61, "principal_refractive_indices": [2.598, 2.613, 2.613], "birefringence": 0.015, "reflectance_below_the_gap": 0.199, "electronic_polarisability_Å3_per_formula_unit": 48.7, "electronic_permittivity_tensor": [[6.83, 0, 0], [0, 6.83, 0], [0, 0, 6.75]], "born_charges_e": [{"site": "La", "mean": 4.21, "tensor": [[3.81, -0.13, 0.25], [-0.05, 4.99, 0.54], [0.23, 0.1, 3.82]]}, {"site": "Mg", "mean": 2.13, "tensor": [[1.99, -0.02, 0], [0.02, 1.99, 0], [0, 0, 2.42]]}, {"site": "Al", "mean": 2.5, "tensor": [[2.29, 0.08, 0], [-0.08, 2.29, 0], [0, 0, 2.93]]}, {"site": "Se1", "mean": -2.36, "tensor": [[-2.18, -0.03, 0], [0.03, -2.18, 0], [0, 0, -2.71]]}, {"site": "Se2", "mean": -2.32, "tensor": [[-2.63, 0.22, 0.26], [0.26, -2.41, -0.17], [0.39, -0.14, -1.92]]}, {"site": "Se3", "mean": -2.64, "tensor": [[-3.01, -0.08, 0.09], [-0.18, -2.14, -0.32], [0.03, -0.24, -2.78]]}]}, "structure": {"cell": {"a": 10.569, "c": 6.402}, "sites": [["La", "6c", 0.1482, 0.3764, 0], ["Mg", "2a", 0, 0, 0.2935], ["Al", "2b", "1/3", "2/3", 0.4159], ["Se", "2b", "1/3", "2/3", 0.7833], ["Se", "6c", 0.0945, 0.5738, 0.2728], ["Se", "6c", 0.0965, 0.2405, 0.5509]], "relaxed_in": "r²SCAN+rVV10", "starting_structure": "a guess, made by putting other elements into another crystal's structure, and relaxing or resizing it with learned potentials"}, "ground_state": {"method": "r²SCAN+rVV10", "program": "dft", "energy_above_hull_meV_per_atom": 0, "magnetic_order": "none"}, "run_times": {"this_property": ["HSE06 single point (24 atoms, 12 k-points): 82 s on 16 vCPUs (Intel Xeon).", "HSE06 DFPT permittivity and Born charges with their ground state (24 atoms, 12 k-points, further k-points of its own for the field's response): 4.2 min on 32 vCPUs (Intel Xeon).", "Together these used 2.6 vCPU-hours."]}}